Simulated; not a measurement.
{"formula": "Zr4BiSbP2", "space_group": "P-6m2", "property": "orbital make-up of the electronic states", "method": {"name": "r²SCAN, with Löwdin's projections of the states", "program": "our DFT code", "known_error": "In our tests on 61 crystals, our DFT code and VASP agreed within 0.05 eV on a centre and 1 point on a share nine times in ten, but another choice of orbitals often changes a share by 10 to 60% of itself, and typically moves a centre by 0.1 eV, or by 0.3 for an early metal's d and 0.7 for a metal's p."}, "notes": ["Our DFT code projects the states on free atoms' orbitals, made orthogonal by Löwdin's method, and our own script averages over energy, so counts and shares are approximate.", "A shell's centre is the mean energy of the middle 80% of its filled states, over all its element's atoms, and its marks are the means around their 10% and 90% points. Its count includes its share of the bonds, so a formally empty shell has one too.", "Energies are from the Fermi level, and states are counted down to −17 eV. A shell may have gaps between its marks, so its centre is a mean and needn't be a level. Weight in a distant band can pull a mark far out, and the centre too.", "Densities of states are of both spins, and are converged to about 5%, except beside narrow peaks and in dips. Those at the Fermi level are averaged over about 0.1 eV, so beside a steep edge they take in its tail.", "The rest of the states lies in shells that aren't named, such as most elements' outer s, or in no orbital, as between the atoms. Most metals' empty p shells aren't projected on, so their neighbours' counts and shares take in part of that weight.", "These states are calculated without spin–orbit coupling, which would split Bi 6p and Sb 5p."], "values": {"filled_shells": {"Zr 4d": {"electrons_per_atom": 3.2, "centre_eV": -2.62, "lower_mark_eV": null, "upper_mark_eV": -0.5}, "Bi 6s": {"electrons_per_atom": 1.6, "centre_eV": -11.12, "lower_mark_eV": -12.0, "upper_mark_eV": -9.6}, "Bi 6p": {"electrons_per_atom": 3.6, "centre_eV": -2.71, "lower_mark_eV": -4.7, "upper_mark_eV": -0.9}, "Sb 5s": {"electrons_per_atom": 1.5, "centre_eV": -9.61, "lower_mark_eV": -10.2, "upper_mark_eV": -7.9}, "Sb 5p": {"electrons_per_atom": 3.6, "centre_eV": -2.82, "lower_mark_eV": -4.8, "upper_mark_eV": -1.1}, "P 3p": {"electrons_per_atom": 3.7, "centre_eV": -4.06, "lower_mark_eV": -5.3, "upper_mark_eV": -2.8}}, "states_at_the_fermi_level_per_eV_per_atom": 0.25, "mean_states_per_eV_per_atom_in_ranges_from_the_fermi_level": {"−1.5 to 0 eV": 0.49, "−0.3 to 0 eV": 0.3, "0 to 0.3 eV": 0.23, "0 to 1.5 eV": 0.42}, "shares_at_the_fermi_level_percent": {"Zr 4d": 88, "Bi 6p": 2, "P 3p": 2, "Sb 5p": 2, "the rest": 5}, "states_at_the_fermi_level_per_eV_per_atom_of_its_element": {"Zr 4d": 0.44, "Bi 6s": 0.007, "Bi 6p": 0.047, "Sb 5s": 0.005, "Sb 5p": 0.041, "P 3p": 0.022}}, "structure": {"cell": {"a": 3.855, "c": 13.456}, "sites": [["Zr", "2g", 0, 0, 0.3546], ["Zr", "2h", "1/3", "2/3", 0.1529], ["Bi", "1a", 0, 0, 0], ["Sb", "1d", "1/3", "2/3", 0.5], ["P", "2i", "2/3", "1/3", 0.253]], "relaxed_in": "r²SCAN", "starting_structure": "a calculated one from the Open Quantum Materials Database"}, "ground_state": {"method": "r²SCAN", "program": "our DFT code", "energy_above_hull_meV_per_atom": 0, "magnetic_order": "none"}, "notes_on_the_results": {"notes": ["Part of Zr 4d lies far down, among the s bands, which pull its lower mark down to −7.2 eV, so that isn't given as a value.", "Within 1.5 eV of the Fermi level the density of states, per eV and atom and averaged over about 0.1 eV, is highest (0.82) at −0.60 eV. It stays above half of that from −1.33 to −0.23 eV. Within 1.5 eV of the Fermi level it is lowest (0.22) at +0.10 eV."]}, "run_times": {"this_property": ["Our DFT code, r²SCAN single point with density of states (8 atoms, 363 k-points, 2,000-point k-mesh for the density of states): 57 s on 4 vCPUs (AMD EPYC)."]}}